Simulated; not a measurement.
{"formula": "LaCu4Al2", "space_group": "I4/mmm", "property": "Bader charges", "method": {"name": "r²SCAN, with Bader's analysis of the density", "program": "our DFT code", "known_error": "In our tests on over 100 crystals, our DFT code's and VASP's mean charges of an element differed by 0.01 e in the median, and by about 0.3 e at most, in perchlorates, where our DFT code's match a calculation with all the electrons."}, "notes": ["A Bader charge is not an oxidation state: in a salt it's usually smaller, and in an alloy it also counts how the atoms share the space.", "Our own script averages the atoms' charges, and gives any maximum of the density on a bond between two like atoms of a non-metal or metalloid to those atoms.", "Electrons between the atoms, as in an electride, count as an atom's unless the density has a maximum there."], "values": {"mean_charges_e": {"La": 1.4, "Cu": -0.75, "Al": 0.8}, "mean_basin_volumes_Å3": {"La": 19.7, "Cu": 16.5, "Al": 12.1}}, "structure": {"cell": {"a": 6.467, "c": 5.249}, "sites": [["La", "2a", 0, 0, 0], ["Cu", "8h", 0.3108, 0.3108, 0], ["Al", "4d", 0, 0.5, 0.25]], "relaxed_in": "r²SCAN", "starting_structure": "a calculated one from the Alexandria database"}, "ground_state": {"method": "r²SCAN", "program": "our DFT code", "energy_above_hull_meV_per_atom": 37, "magnetic_order": "none"}, "run_times": {"this_property": ["Our DFT code, r²SCAN single point with Bader charges (7 atoms, 768 k-points): 19 s on 4 vCPUs (AMD EPYC)."]}}